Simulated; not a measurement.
{"formula": "CaCuN", "space_group": "Cmcm", "property": "effective masses", "method": {"name": "r²SCAN without spin–orbit coupling or phonons, as the bare bands' conductivity masses, averaged over each edge's carriers at 300 K", "program": "The DFT code and BoltzTraP2 26.3.1"}, "notes": ["A carrier's mass is the harmonic mean over directions.", "The distance to the next band is the least at one k-point, among the states within 0.1 eV of the edge.", "Coordinates of k are in the reciprocal axes of the conventional cell."], "caution": "Some of these results are doubtful; see the notes after them.", "values": {"electron_mass_mₑ": 0.57, "electron_masses_by_direction_mₑ": {"along c": 0.38, "along a": 0.52, "along b": 1.4}, "electron_density_of_states_mass_mₑ": 1.9, "effective_density_of_conduction_states_at_300_K_per_cm3": 6.8e+19, "conduction_bottom_at": "Γ", "distance_to_the_next_conduction_band_eV": 0.5, "hole_mass_mₑ": 1.0, "hole_masses_by_direction_mₑ": {"along c": 0.5, "along a": 1.4, "along b": 6.1}, "hole_density_of_states_mass_mₑ": 2.2, "effective_density_of_valence_states_at_300_K_per_cm3": 8.3e+19, "valence_top_at": "zone-boundary point k = (0, 1, 0)", "distance_to_the_next_valence_band_eV": 0.0}, "structure": {"cell": {"a": 4.732, "b": 9.296, "c": 4.643}, "sites": [["Ca", "4c", 0, 0.2907, 0.25], ["Cu", "4a", 0, 0, 0], ["N", "4c", 0, 0.8411, 0.25]], "relaxed_in": "r²SCAN", "starting_structure": "a calculated one from the Open Quantum Materials Database"}, "ground_state": {"method": "r²SCAN", "program": "dft", "energy_above_hull_meV_per_atom": 78, "magnetic_order": "none"}, "notes_on_the_results": {"notes": ["HSE06 puts the conduction bottom near k = (0.44, 0, 0), so the electrons' masses may differ from these.", "The gap of these bands, 0.51 eV, is well under HSE06's with spin–orbit coupling, 1.36, so their edges may be other states than the real ones, or have other shapes.", "The remaining notes are on the crystal's structure and ground state.", "The crystal's relaxation began in space group Cmc2_1 with 6 atoms in the primitive cell, and ended within 0.03 Å of the higher symmetry of space group Cmcm.", "The crystal lies 78 meV per atom above another structure of this formula, one from Alexandria in space group P4_2/mmc.", "At its size, the gap in r²SCAN is typically 20 to 40% too narrow, by our tests, and can be under half the real one."], "on_the_method": {"known_error": "These bands' gap is far from HSE06's, which our tests don't cover, and a light band's mass can then be off by a factor of two or more."}}, "run_times": {"this_property": ["r²SCAN single point with band energies, 6 runs (6 atoms, 240 k-points): from 6 s (bands at 1 k-point) to 18 s (bands at 320 k-points) on 4 vCPUs (Intel Xeon), summing to 81 s.", "BoltzTraP2, band interpolation and Boltzmann transport (6 atoms, 4 bands, 604 irreducible k-points): 6 s on 4 vCPUs (AMD EPYC).", "Together these used 5.8 vCPU-minutes."]}}